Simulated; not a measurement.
{"subject": "Diffusion of one Co adatom on monolayer WSe₂ under 1.5% of biaxial tension", "series": ["Adatoms on monolayer WSe₂ under 1.5% of biaxial tension, in which the adatom changes", "Co adatoms on monolayer WSe₂, under strain, in which the biaxial strain changes"], "substrate": "The cell has W₁₆Se₃₂ and one adatom, in 13.40 × 13.40 Å at 60°, and is 18.8 Å high. The sheet is free-standing, with no atom held, and its unstrained r²SCAN+rVV10 lattice constant is 3.299 Å. The clean slab was relaxed in each semilocal method, also from one random shake, which found nothing lower by over 0.02 eV.", "method": {"r²SCAN+rVV10": "Plane-wave PAW in the DFT code, with a cutoff of 510 eV (the middle of a smooth one), 2 × 2 k-points centred on Γ, Gaussian smearing of 0.01 eV extrapolated to zero, and a dipole correction. Spin is collinear, with a free moment. Each site and saddle is converged to 0.03 eV/Å on DFT's own forces, and each saddle's DFT curvature along its path is negative or nearly zero, unless a doubt says otherwise. Forces had an SCF tolerance of 1e-6 eV an atom, which is looser than the default. Each energy had the default, and the program's search for lower electronic states.", "rev-vdW-DF2": "Converged in the same way at its own lattice constant (+0.2%), with a cutoff of 420 eV. Its points began at r²SCAN+rVV10's, and it had no search of its own for other sites or paths.", "PBEsol": "Converged in the same way at its own lattice constant (-0.9%), with a cutoff of 420 eV. Its points began at r²SCAN+rVV10's, and it had no search of its own for other sites or paths.", "HSE06+D3(BJ)": "Single points on r²SCAN+rVV10's structures, at 420 eV, with the search for lower electronic states. D3 has its published weights, under which its coefficients can jump along a path, so the barriers are HSE06's without it. Only each route's highest saddle was repeated.", "search": "The learned potential PET-OMat-S v1.0.0, corrected to this case's 32 r²SCAN+rVV10 points, proposed the structures. From 7 unlike places it found 1 site and traced 1 path between sites. Exchange with the surface's atoms isn't covered. Every energy here is DFT's, but which sites a saddle joins, and the stability of each point in other directions, rest on that corrected potential.", "left_out": "The energies have no zero-point or thermal part, and no spin–orbit coupling. The cell is neutral, and the surface has no defects but those named."}, "known_errors": ["Against 87 measured barriers on flat faces, mostly of metals, r²SCAN+rVV10's median error is 26% (0.08 eV), more often too high than too low, which misses our mark of 20%. Between cases that share an adatom or a substrate and differ by over 0.1 eV, it has the right order in 169 of 186 pairs, with a mean error of 47% of the mean difference. The measurements have errors too, and those of different laboratories sometimes differ severalfold. Only 9 of them aren't on metals (Ge(001), Si(001), TiO2(110), graphene), and there the median error is 31% (0.09 eV), or 26% in PBEsol.", "Against 26 measured adsorption energies of metal atoms, nearly all on metals, r²SCAN+rVV10's median error is 26% (0.53 eV; always guessing the measured median gives 15%), and it binds too strongly in 21. That misses our mark of 10%.", "A harder search from other starts, begun on another potential, was made for 10 random cases of this sort. It changed 1 of 8 barriers by over 0.03 eV (+0.03 eV), and 1 more had a value in only one of the searches. Rearranged structures are only met by chance, and it met one over 0.1 eV below the usual search's lowest in none of those cases. In one its lowest site was 0.4 eV (15%) higher.", "In 5 random cases on sheets, a wider cell changed barriers by a mean of 0.01 eV (2% of their mean size) and at most 0.02 eV, and adsorption energies by a mean of 0.03 eV (1% of their mean size) and at most 0.08 eV. In 1 case the larger cell gave no barrier."], "meanings": "An adsorption energy is from the clean slab and the free atom, and is negative where the atom binds. A barrier for hopping is the highest saddle on the lowest route that was found from the adatom's lowest site to a copy of it, less that site's energy. A structure counts as rearranged, and not as a site, if an atom of the slab has left its place, or if the adatom lies over 2 Å below where it would touch the slab from above (by covalent radii).", "doubts": ["Some of these results are doubtful; see the notes after them."], "energies_eV": {"barrier for hopping, in the easiest direction": {"r²SCAN+rVV10": 0.912, "rev-vdW-DF2": 0.92, "PBEsol": 1.005, "HSE06": 0.725}, "adsorption energy": {"r²SCAN+rVV10": -1.792, "rev-vdW-DF2": -2.148, "PBEsol": -2.77, "HSE06+D3(BJ)": -0.952}, "adsorption energy in the rearranged structure": {"r²SCAN+rVV10": -1.923}}, "agreement_between_methods": ["The barrier for hopping spans 0.280 eV among these 4 methods, or 31% of their mean size.", "The adsorption energy spans 1.818 eV among these 4 methods, or 95% of their mean size.", "They agree on the sign of each energy that more than one of them gives."], "routes_in_r²SCAN+rVV10": {"barrier for hopping, in the easiest direction": "Routes of this height span the whole plane. On the corrected potential one of them has 1 move, of 3.4 Å, and advances by (3.4, 0.0) Å."}, "sites_and_saddles_in_r²SCAN+rVV10": {"lowest site": {"place": "the site above W", "nearest_neighbours_A": "2 Se at 2.22, 1 Se at 2.27, 1 W at 2.55", "height_over_the_clean_slab's_outermost_atom_A": 0.95, "most_displaced_atom_of_the_slab": "Se, by 0.15 Å", "adatom's_Bader_charge_e": 0.35, "adatom's_Hirshfeld_moment_muB": 1.2, "cell's_moment_muB": 1.0, "highest_filled_and_lowest_empty_level_at_the_sampled_k_points_from_the_vacuum_eV": {"r²SCAN+rVV10": [-4.37, -3.65], "HSE06+D3(BJ)": [-4.33, -3.24]}, "atoms_around_the_adatom_A": "Co 0.00 0.00 0.00; Se 1.74 1.06 -0.87; Se -0.05 -2.04 -0.87; Se -1.81 1.04 -0.88; W 0.00 0.00 -2.55; Se 3.31 -1.92 -0.94; Se -0.04 3.90 -0.94; Se -3.40 -1.92 -0.94"}, "saddle of the hop": {"energy_over_the_lowest_site_eV": 0.912, "place": "0.7 Å from a hexagon's centre", "nearest_neighbours_A": "2 Se at 2.16, 1 Se at 2.71, 1 W at 2.84", "height_over_the_clean_slab's_outermost_atom_A": 1.02, "most_displaced_atom_of_the_slab": "Se, by 0.26 Å", "adatom's_Bader_charge_e": 0.41, "adatom's_Hirshfeld_moment_muB": 1.38, "cell's_moment_muB": 1.0, "highest_filled_and_lowest_empty_level_at_the_sampled_k_points_from_the_vacuum_eV": {"r²SCAN+rVV10": [-4.3, -3.5], "HSE06+D3(BJ)": [-4.09, -3.27]}, "adatom's_rough_share_of_the_motion_along_the_path": 0.93, "atoms_around_the_adatom_A": "Co 0.00 0.00 0.00; Se -0.74 1.79 -0.95; Se 1.18 -1.54 -0.95; Se -2.20 -1.27 -0.97; W 1.02 0.59 -2.59; Se 2.75 1.59 -1.01; W -2.27 0.69 -2.65; W -0.54 -2.31 -2.65"}, "rearranged structure": {"energy_over_the_lowest_site_eV": -0.132, "place": "beneath the surface", "nearest_neighbours_A": "1 W at 2.30, 2 W at 2.31, 3 Se at 2.32", "height_over_the_clean_slab's_outermost_atom_A": -0.93, "most_displaced_atom_of_the_slab": "W, by 0.29 Å", "adatom's_Bader_charge_e": 0.08, "adatom's_Hirshfeld_moment_muB": 0.89, "cell's_moment_muB": 1.0, "highest_filled_and_lowest_empty_level_at_the_sampled_k_points_from_the_vacuum_eV": {"r²SCAN+rVV10": [-5.26, -4.46]}, "atoms_around_the_adatom_A": "Co 0.00 0.00 0.00; W 0.00 -2.21 -0.65; W 1.92 1.11 -0.65; W -1.92 1.11 -0.65; Se -1.80 -1.04 1.03; Se 1.80 -1.04 1.03; Se 0.00 2.07 1.03; Se -1.66 -0.96 -2.24; Se 0.00 1.92 -2.24; Se 1.66 -0.96 -2.24; W -3.40 -1.96 -0.72; W 3.40 -1.96 -0.72; W 0.00 3.92 -0.72; Se 0.00 -4.03 1.01; Se 3.49 2.01 1.01; Se -3.49 2.02 1.01"}}, "clean_surface": {"band_edges_on_a_Γ_centred_3x3_mesh_from_the_vacuum_eV": {"r²SCAN+rVV10": [-5.41, -3.9], "HSE06+D3(BJ)": [-5.54, -3.71]}, "the_same_at_the_k_points_of_the_adatom's_runs,_which_can_miss_the_edges": {"r²SCAN+rVV10": [-5.55, -3.66], "HSE06+D3(BJ)": [-5.73, -3.45]}}, "free_atom": {"moment_muB": {"r²SCAN+rVV10": 3.0, "rev-vdW-DF2": 3.0, "PBEsol": 3.0, "HSE06+D3(BJ)": 3.0}}, "notes_on_the_results": {"doubts": ["r²SCAN+rVV10 converged on a lower saddle than the one given, which the search's last paths don't include, so it may have missed a lower route.", "The search met a structure in which the atom has gone beneath the surface, or displaced or reacted with its atoms, and which is 0.13 eV lower in r²SCAN+rVV10. So any barriers are those of a metastable adatom, and the barrier to that structure, which wasn't calculated, may be lower.", "In r²SCAN+rVV10 a path between sites that is lower than the hop leads down into a rearranged structure, on the corrected potential. It wasn't counted as a hop, so the atom may well sink or react before it hops, and no rates are given."]}, "run_times": ["r²SCAN+rVV10 scan of a sheet's lattice constant in the DFT code (3 atoms): 15 s on 8 vCPUs (AMD EPYC).", "r²SCAN+rVV10 relaxation of a clean slab (48 atoms): 191 s on 16 vCPUs (AMD EPYC).", "search for sites and paths on the learned potential PET-OMat-S v1.0.0 (49 atoms): 61 s on 8 vCPUs (AMD EPYC).", "r²SCAN+rVV10 single points that steer the search in the DFT code, 7 runs (49 atoms): 13 to 26 s each on one H100.", "search for sites and paths on the learned potential PET-OMat-S v1.0.0, corrected to the DFT points so far, 4 runs (49 atoms): 147 to 646 s each on 8 vCPUs (AMD EPYC, Intel Xeon).", "r²SCAN+rVV10 points that settle a minimum, and its search for lower states, in the DFT code, 3 runs (49 atoms): 48 to 53 s each on one H100.", "r²SCAN+rVV10 points that settle a saddle, and its search for lower states, in the DFT code, 2 runs (49 atoms): 43 to 55 s each on one H100.", "r²SCAN+rVV10 single point of a clean slab, with the search for lower states, in the DFT code (48 atoms): 21 s on one H100.", "r²SCAN+rVV10 states of a free atom in the DFT code (1 atoms): 152 s on 8 vCPUs (AMD EPYC).", "r²SCAN+rVV10 single point of a clean slab, for its band edges, in the DFT code (48 atoms): 9 s on one H200.", "r²SCAN+rVV10 single points for the adatom's vibrations in the DFT code, 2 runs (49 atoms): 33 to 34 s each on one H100.", "rev-vdW-DF2 scan of a sheet's lattice constant in the DFT code (3 atoms): 22 s on 8 vCPUs (AMD EPYC).", "rev-vdW-DF2 relaxation of a clean slab, 2 runs (48 atoms): 12 to 68 s each on 16 vCPUs (AMD EPYC).", "rev-vdW-DF2 single point of a clean slab, with the search for lower states, in the DFT code (48 atoms): 46 s on 16 vCPUs (AMD EPYC).", "rev-vdW-DF2 states of a free atom in the DFT code (1 atoms): 109 s on 8 vCPUs (AMD EPYC).", "rev-vdW-DF2 points that settle a minimum, and its search for lower states, in the DFT code (49 atoms): 84 s on one H100.", "rev-vdW-DF2 points that settle a saddle, and its search for lower states, in the DFT code (49 atoms): 37 s on one H100.", "PBEsol scan of a sheet's lattice constant in the DFT code (3 atoms): 18 s on 8 vCPUs (AMD EPYC).", "PBEsol relaxation of a clean slab, 2 runs (48 atoms): 9 to 96 s each on 16 vCPUs (AMD EPYC).", "PBEsol single point of a clean slab, with the search for lower states, in the DFT code (48 atoms): 49 s on 16 vCPUs (AMD EPYC).", "PBEsol states of a free atom in the DFT code (1 atoms): 26 s on 8 vCPUs (AMD EPYC).", "PBEsol points that settle a minimum, and its search for lower states, in the DFT code (49 atoms): 37 s on one H100.", "PBEsol points that settle a saddle, and its search for lower states, in the DFT code (49 atoms): 37 s on one H100.", "HSE06+D3(BJ) single point of a clean slab, with the search for lower states, in the DFT code (48 atoms): 47 s on one H200.", "HSE06+D3(BJ) states of a free atom in the DFT code (1 atoms): 49 s on 8 vCPUs (AMD EPYC).", "HSE06+D3(BJ) single point of a clean slab, for its band edges, in the DFT code (48 atoms): 10 s on one H200.", "HSE06+D3(BJ) single points, with the search for lower states, in the DFT code (49 atoms): 121 s on one H100."]}